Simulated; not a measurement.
{"molecule": "GeMe3(Me-amd)", "what": "The cross section and rate for the ionisation of (N,N'-dimethylacetamidinato)trimethylgermane by electrons, with its polarisability, in the gas", "formula": "C7H18GeN2", "ligands": {"Me": "methyl", "Me-amd": "N,N'-dimethylacetamidinato"}, "about": "Each species is calculated as one molecule in vacuum, in its lowest form found. Molecules are chosen to fill series, and some have never been made.", "series": ["The ions of MMe3(Me-amd), in the gas", "The ions of GeMe3X, in the gas"], "method": {"structure": "The lowest form found of the neutral, a singlet, from starts that the learned potential OrbMol-v2 proposed. It was relaxed in ωB97X-D3(BJ), in PySCF.", "cross_section": "The binary-encounter-Bethe (BEB) model of Kim and Rudd (Phys. Rev. A 50, 3954), a formula with no fitted constant, on the binding and kinetic energies of Hartree–Fock orbitals from PySCF 2.15.1. Those are in def2-TZVP. The level with the largest share (99%) of the orbital that ωB97X-D3(BJ)'s ion lacks is moved to ωB97M-V's vertical ionisation energy, as is any that lies above that, and the others keep Hartree–Fock's energies, which are often too deep. The rates depend strongly on those levels, so they're rougher than the peak. It's the total over all the ions that a collision gives, but leaves out excitation followed by autoionisation. Orbitals of like energies are listed together. Atoms beyond Ne have that basis uncontracted, and SBKJC core potentials, after Huo and Kim (Chem. Phys. Lett. 319, 576). Ionisation from those cores is left out.", "on_G₀W₀'s_levels": "The same sum, on ωB97X-D3(BJ)'s orbitals in that basis, with their binding energies from PySCF's G₀W₀ (density-fitted, by analytic continuation), and with no level moved. Each estimates a band of the photoelectron spectrum, without spin–orbit coupling, though beyond about 20 eV a real band often breaks up into satellites. Levels that DFT puts deeper than 40 eV only keep DFT's energies, and are marked so. A level's make-up is Löwdin's, in the free atoms' orbitals.", "dipole_and_polarisability": "ωB97M-V without its VV10 term, in PySCF, with all electrons in x2c-TZVPPall and diffuse functions. The polarisability is the electronic part alone, from the dipole in small static fields."}, "checks_against_measurements": ["On 13 measured peak cross sections of main-group molecules (etchants, CO2 and halides of Si, Ga, Ge and Sn), BEB on Hartree–Fock's levels is off by a mean of 1.54 Å² (20.6%), and it misses the limits that were set beforehand (20% in values, 50% in their differences, and 85% of those with the right sign). Its mean signed error is -9.8%, and its largest is 3.71 Å². Its differences between related molecules are 38% off, and 10 of the 11 that are clearly not zero have the right sign. On those 13, BEB on G₀W₀'s levels is off by 22.7%, and misses the limits too. On 7 more (alcohols, oxides of nitrogen and C2H2), which are too few to judge, the two are off by 12.5% and 20.6%, or 16.1% and 19.5% with a rough value for SiMe4.", "The rates, and the cross sections away from the peak, aren't checked.", "On 240 measured photoelectron bands up to 20 eV, of 50 small closed-shell molecules with no metal (matched in order), G₀W₀ is off by a mean of 0.24 eV (1.6%) and at most 1.0 eV, which passes the limit of 3% that was set beforehand. On 58 measured first bands of closed shells, many with heavy atoms, G₀W₀ is off by a mean of 0.15 eV (1.3%) and at most 0.5 eV, which passes the limit of 3% that was set beforehand. Radicals' aren't checked.", "On 16 measured polarisabilities (of hydrides, halides, three metallocenes and OsO4), ωB97M-V is off by a mean of 0.31 Å³ (3.6%), which passes the limit of 6% that was set beforehand, as do its trends. It had no case like this one, so this counts as unchecked."], "vertical_ionisation_energy_eV": {"ωB97M-V": 7.54, "PBE0-D3(BJ)": 7.37, "r²SCAN-D4": 7.27, "B2GP-PLYP-D3(BJ)": 7.61}, "Hartree–Fock_orbitals_[binding_eV,kinetic_eV,electrons]": [[8.6, 43.7, 2, "moved to the ionisation energy"], [10.2, 44.6, 2], [10.9, 29.2, 4], [12.5, 35.4, 4], [14.1, 30.7, 2], [14.4, 27.1, 6], [14.8, 28.9, 6], [15.0, 25.9, 4], [15.7, 27.0, 4], [16.4, 27.4, 2], [17.0, 25.8, 2], [17.6, 32.8, 2], [18.0, 35.5, 2], [19.8, 35.8, 2], [23.9, 41.1, 2], [24.7, 33.1, 4], [25.8, 33.1, 4], [27.0, 37.4, 2], [31.3, 49.8, 2], [34.1, 48.4, 2], [305.6, 435.9, 14], [422.4, 601.8, 4]], "BEB_cross_section_Å²": {"8 eV": 0.0931, "10 eV": 0.523, "12 eV": 1.34, "15 eV": 3.34, "20 eV": 9.1, "30 eV": 17.7, "50 eV": 24.9, "70 eV": 26.4, "100 eV": 25.7, "200 eV": 20.3, "500 eV": 11.8, "1000 eV": 7.15}, "its_peak": {"eV": 74, "Å²": 26.4}, "BEB_rate_coefficient_for_Maxwellian_electrons_m³_per_s": {"kT = 2 eV": {"value": 8.3e-16, "with_the_methods'_highest_and_lowest_ionisation_energies": [8e-16, 9.3e-16]}, "kT = 3 eV": {"value": 5.6e-15, "with_the_methods'_highest_and_lowest_ionisation_energies": [5.5e-15, 6e-15]}, "kT = 5 eV": {"value": 3.4e-14, "with_the_methods'_highest_and_lowest_ionisation_energies": [3.4e-14, 3.5e-14]}, "kT = 10 eV": {"value": 1.8e-13, "with_the_methods'_highest_and_lowest_ionisation_energies": [1.8e-13, 1.8e-13]}}, "on_G₀W₀'s_levels": {"G₀W₀_levels_[binding_eV,kinetic_eV,electrons,make-up]": [[7.9, 45.7, 2, "80% N 2p"], [8.9, 47.2, 2, "61% N 2p"], [10.3, 29.6, 4, "65% C 2p"], [11.4, 38.8, 2, "37% N 2p, 34% C 2p"], [11.5, 33.5, 2, "43% C 2p, 31% N 2p"], [13.2, 31.9, 2, "57% C 2p, 35% H 1s"], [13.5, 27.6, 6, "59% C 2p, 37% H 1s"], [13.7, 35.0, 2, "53% C 2p, 27% H 1s"], [14.0, 25.4, 2, "58% C 2p, 34% H 1s"], [14.0, 27.1, 6, "58% C 2p, 35% H 1s"], [14.6, 27.9, 4, "58% C 2p, 29% H 1s"], [15.1, 27.7, 2, "61% C 2p"], [15.6, 26.1, 2, "55% C 2p, 21% H 1s"], [16.0, 32.3, 2, "53% C 2p, 20% N 2p"], [16.3, 37.3, 2, "40% C 2p, 27% N 2p"], [17.8, 34.5, 2, "30% C 2p, 28% N 2p"], [21.1, 42.6, 2, "32% C 2s, 31% H 1s"], [21.7, 34.0, 4, "51% C 2s, 38% H 1s"], [22.7, 34.0, 4, "44% C 2s, 30% H 1s"], [23.5, 37.6, 2, "48% C 2s, 26% H 1s"], [26.5, 50.3, 2, "42% N 2s, 25% C 2p"], [28.7, 48.9, 2, "41% N 2s, 33% C 2s"], [279.6, 435.5, 14, "99% C 1s", "DFT's"], [391.3, 601.3, 4, "100% N 1s", "DFT's"]], "BEB_cross_section_Å²": {"8 eV": 0.0224, "10 eV": 0.542, "12 eV": 1.71, "15 eV": 4.59, "20 eV": 11.4, "30 eV": 21.0, "50 eV": 28.5, "70 eV": 29.9, "100 eV": 28.8, "200 eV": 22.5, "500 eV": 13.0, "1000 eV": 7.84}, "its_peak": {"eV": 71, "Å²": 29.9}, "BEB_rate_coefficient_for_Maxwellian_electrons_m³_per_s": {"kT = 2 eV": 9.8e-16, "kT = 3 eV": 6.9e-15, "kT = 5 eV": 4.2e-14, "kT = 10 eV": 2.1e-13}, "agreement": "Its first level, at 7.87 eV, is 4% above ωB97M-V's vertical ionisation energy. Its peak is 13% above that on Hartree–Fock's levels, and its rate at kT = 3 eV is 24% above theirs."}, "in_ωB97M-V": {"dipole_moment_D": 1.82, "mean_polarisability_Å³": 20.1}, "atoms_in_ωB97X-D3(BJ)_Å": "Ge 0.000 0.000 0.000; C 1.638 -1.035 -0.167; H 1.861 -1.228 -1.223; H 2.477 -0.488 0.292; H 1.529 -1.999 0.353; C -0.134 0.619 1.855; H 0.732 1.267 2.062; H -0.109 -0.214 2.574; H -1.045 1.211 2.030; C -0.060 1.562 -1.156; H -1.091 1.943 -1.219; H 0.580 2.360 -0.747; H 0.278 1.302 -2.167; C -2.489 -1.381 0.787; N -1.519 -1.087 -0.249; C -1.632 -1.633 -1.507; C -2.828 -2.521 -1.775; N -0.713 -1.336 -2.349; C -0.748 -1.847 -3.704; H -2.235 -0.819 1.694; H -3.514 -1.089 0.501; H -2.508 -2.452 1.063; H -3.763 -1.955 -1.648; H -2.856 -3.360 -1.064; H -2.806 -2.928 -2.792; H -1.645 -1.523 -4.264; H -0.704 -2.951 -3.750; H 0.129 -1.467 -4.251", "run_times": ["ωB97X-D3(BJ) relaxations of a neutral species, with its vibrations, and its single points in four functionals and with spin–orbit coupling, and its ions at that structure, its Hartree–Fock orbitals and its dipole in small fields, in PySCF (28 atoms): 1,870 s on 16 vCPUs (AMD EPYC).", "ωB97X-D3(BJ) single points of a neutral and its cation, with the neutral's Hartree–Fock orbitals and G0W0 levels, in PySCF (28 atoms): 370 s on 16 vCPUs (AMD EPYC)."]}